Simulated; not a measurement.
{"property": "migration barrier of a dopant or an impurity", "host": "GaN", "host_structure": "wurtzite", "guest": "Hf", "defect": "interstitial Hf", "charge": 2, "unpaired_electrons": 0, "choice_of_charge": "A rough first look in r²SCAN tried the charges +4, +3 and +2. This one was taken as the lowest of those over part of the gap. It needn't be the stable one at a given Fermi level.", "definition": "The highest point of the lowest path that was found on which the guest can travel without end in at least one direction, counted from the defect's lowest form (a form is a relaxed local minimum), at a fixed charge and spin. As for diffusion in equilibrium, the path needn't pass through that form, though a guest that starts there has to get out of it first. The guest may take a host atom's site while that atom stays beside it (within 3.3 Å for the lowest form, unless the path has a lower one, and about 4.7 Å on the way, or 0.3 Å more in the larger cell). It leaves out the energy to form the defect, and any trapping at others.", "method": "Plane-wave PAW DFT in our DFT code, on the host's r²SCAN lattice, with the supercell fixed and all atoms free. Forms were relaxed from many starts and joined by climbing-image elastic bands, in r²SCAN at 420 eV, in 96 sites with one mean-value k-point. The search then went on from its low forms and hops in 300 sites with one mean-value k-point. In all it took 153 relaxations and 109 bands in r²SCAN. r²SCAN's barrier is from single points on the deciding structures, at 520 eV with 2×2×2 k-points. HSE06's adds to each of those the change from r²SCAN to HSE06 in the 96-site cell, where both relaxed the forms and the bands. HSE06 had no search of its own. The barrier has no spin polarisation. Single points at 420 eV, with the searches' k-points, then tested the lowest form and the highest saddle against r²SCAN's triplet and, if that lay under 2.5 eV above, against a start with opposite spins. Warnings about magnetism can come from those. A charged cell has a uniform background, and no correction, which would nearly cancel in a barrier. There is no zero-point, thermal, spin–orbit or added dispersion term.", "known_errors": "Against measured barriers of interstitials, r²SCAN missed 13 in covalent semiconductors, mostly silicon, by 0.11 eV on average (at worst 0.75 too low); 5 of H, Li and He in TiO₂, SnO₂ and In₂O₃ by 0.42 eV on average (at worst 1.15 too low); and 10 loosely measured ones, most in nitrides, by 0.43 eV on average (at worst 1.15 too low). HSE06 did about as well. None was of a halogen or in HfO₂, ZrO₂ or Al₂O₃, and a measured barrier can include trapping or be along a harder direction. The search can miss a lower form or path. A second one, with other random starts and twice the effort, moved 3 of 97 barriers by over 0.1 eV. VASP, on the same structures, came within 0.02 eV of 18 r²SCAN barriers of closed-shell defects in hosts with a gap, on average, and 0.11 at worst.", "doubts": ["Some of these results are doubtful; see the notes after them."], "migration_barrier_eV": {"r2SCAN": 1.91, "HSE06": 1.96}, "r2SCAN_barrier_is_for_travel": "within the (0 0 1) plane", "directions": {"about": "These are r²SCAN's as relaxed, and those by extent count from form A. Directions and planes are in the conventional cell, and stand for their equivalents, which together may span more dimensions than one path does. All but the lowest had a lighter search, and so are upper bounds.", "r2SCAN_barriers_by_extent_of_travel_eV": {"within the (0 0 1) plane": 1.91, "in all three dimensions": 2.07}, "if_it_never_rests_on_a_host_site": {"r2SCAN_barrier_eV": 1.61, "from_a_form_whose_r2SCAN_energy_is_eV": 0.46, "which_is": "Hf between the sites. Nearest to the guest are 3 N at 2.05 to 2.12 Å, 1 Ga at 2.37 Å and 2 N at 2.48 to 2.49 Å."}}, "path": {"about": "Structures and energies here are r²SCAN's as relaxed, before the final single points, and energies count from form A. A letter stands for all of a form's copies by symmetry, and a hop may be taken either way. Up to five of the lowest forms are listed, with those on the path. Other atoms than those named may lie well off their sites.", "forms": {"A": {"r2SCAN_energy_eV": 0.0, "is": "Hf on a site of Ga, with a displaced Ga atom 2.6 Å from it. Nearest to the guest are 4 N at 2.05 to 2.16 Å."}, "B": {"r2SCAN_energy_eV": 0.09, "is": "Hf 0.3 Å from a site of Ga, with a displaced Ga atom 2.5 Å from it. Nearest to the guest are 3 N at 2.05 to 2.07 Å, 1 N at 2.33 Å and 1 Ga at 2.48 Å."}, "C": {"r2SCAN_energy_eV": 0.46, "is": "Hf between the sites. Nearest to the guest are 3 N at 2.05 to 2.12 Å, 1 Ga at 2.37 Å and 2 N at 2.48 to 2.49 Å."}, "D": {"r2SCAN_energy_eV": 0.56, "is": "Hf on a site of Ga, with a displaced Ga atom 2.8 Å from it. Nearest to the guest are 4 N at 2.05 to 2.08 Å."}, "E": {"r2SCAN_energy_eV": 0.6, "is": "Hf on a site of Ga, with a displaced Ga atom 2.9 Å from it. Nearest to the guest are 4 N at 2.02 to 2.06 Å."}, "F": {"r2SCAN_energy_eV": 0.86, "is": "Hf on a site of Ga, with a displaced Ga atom 3.4 Å from it. Nearest to the guest are 4 N at 2.03 to 2.07 Å."}, "G": {"r2SCAN_energy_eV": 1.02, "is": "Hf between the sites. Nearest to the guest are 4 N at 2.06 to 2.19 Å and 3 Ga at 2.43 to 2.54 Å."}}, "hops": [{"hop": 1, "between": ["A", "F"], "largest_moves": "Ga by 2.8 Å", "r2SCAN_energies_along_it_eV": [0.0, 0.25, 0.65, 0.85, 1.08, 0.91, 0.86]}, {"hop": 2, "between": ["F", "E"], "largest_moves": "N by 1.4 Å and Ga by 1.1 Å", "r2SCAN_energies_along_it_eV": [0.86, 1.02, 1.17, 0.98, 0.69, 0.61, 0.6]}, {"hop": 3, "between": ["C", "A"], "largest_moves": "Ga by 2.7 Å and Hf by 1.5 Å", "r2SCAN_energies_along_it_eV": [0.46, 1.08, 1.43, 1.11, 0.11, 0.05, 0.0]}, {"hop": 4, "between": ["C", "G"], "largest_moves": "Hf by 1.1 Å", "r2SCAN_energies_along_it_eV": [0.47, 0.88, 1.81, 1.33, 1.02]}, {"hop": 5, "between": ["G", "G"], "largest_moves": "N by 0.7 Å and Hf by 0.7 Å", "r2SCAN_energies_along_it_eV": [1.02, 1.29, 1.91, 1.27, 1.02], "is_the_highest": true, "its_moments_or_occupations_change_on_the_way": true}], "a_sequence_of_hops_that_repeats": [1, 2, 2, 1, 3, 4, 5, 4, 3], "at_the_highest_saddle": "Nearest to the guest are 3 N at 2.04 to 2.05 Å, 2 N at 2.51 Å and 3 Ga at 2.52 to 2.55 Å."}, "r2SCAN_as_relaxed_by_sites_in_the_supercell_eV": {"96": 1.9, "300": 1.91, "96, for the larger cell's form and saddle": 1.9}, "structures": {"about": "The cells are the host's r²SCAN ones. The atoms are those within 4.5 Å of the guest, in Å from it, as r²SCAN relaxed them. The saddle needn't lie beside the lowest form.", "space_group": "P6_3mc (186)", "conventional_cell_ang": [[3.183, 0.0, 0.0], [-1.591, 2.757, 0.0], [0.0, 0.0, 5.183]], "supercell_ang": [[0.0, 0.0, 15.55], [15.915, 0.0, 0.0], [-7.957, 13.783, 0.0]], "lowest_form": ["Hf 0.00 0.00 0.00", "N 1.55 -1.10 -0.77", "N -0.07 1.97 -0.59", "N -1.75 -0.96 -0.52", "N -0.03 -0.01 2.16", "Ga 1.99 0.85 1.41", "N -0.08 0.02 -3.08", "Ga 3.11 0.00 -0.46", "Ga -1.70 -0.93 -2.50", "Ga -0.07 1.91 -2.56", "Ga 1.56 -2.82 0.12", "Ga 1.52 -0.99 -2.68", "Ga -1.67 -2.80 0.15", "Ga 1.55 2.87 -0.01", "Ga -1.68 2.82 0.13", "Ga -3.30 0.01 0.15", "Ga -1.68 -0.93 2.77", "Ga -0.11 1.89 2.83", "Ga 1.52 -1.06 2.98", "N -0.06 -3.68 -0.50", "N -3.23 1.85 -0.50", "N 1.55 -2.75 2.09", "N 1.60 2.71 2.12", "N 3.18 1.96 -0.66", "N -1.64 -2.75 2.10", "N -1.64 2.77 2.09", "N -3.23 0.01 2.10", "N 3.14 0.08 2.64", "N 3.15 0.02 -3.08", "Ga -0.06 -3.68 -2.46", "N -1.64 -2.76 -3.09", "Ga -3.24 1.86 -2.46", "N 1.53 2.81 -3.13", "N -3.26 0.02 -3.09"], "highest_saddle": ["Hf 0.00 0.00 0.00", "N -1.73 -0.99 0.45", "N 1.78 -0.82 0.62", "N 0.17 1.95 0.62", "N 0.09 -1.74 -1.81", "N -1.46 0.95 -1.81", "Ga 0.02 -1.88 1.67", "Ga -1.62 0.96 1.67", "Ga -1.78 -1.02 -1.52", "Ga 1.90 -0.93 -1.46", "Ga 0.14 2.11 -1.45", "Ga 1.84 1.06 1.54", "N 1.70 0.98 -1.86", "N 0.08 -3.61 0.82", "N -3.09 1.88 0.82", "Ga 0.08 -3.61 -1.15", "Ga -3.09 1.87 -1.15", "N 3.33 1.93 0.77", "Ga -3.19 -1.84 1.37", "N 1.70 0.98 3.43", "N 0.07 -1.84 3.54", "N -1.56 0.99 3.54", "Ga 3.31 1.91 -1.18", "Ga 3.31 -1.80 1.39", "Ga 0.10 3.77 1.39", "Ga 0.09 -1.80 -3.82", "Ga -1.51 0.98 -3.82", "N -3.31 -1.91 -1.98", "Ga 1.70 0.99 -3.84", "N 3.41 -1.86 -1.92", "N 0.09 3.88 -1.92", "Ga -1.54 -0.89 4.09", "Ga 1.69 -0.87 4.05", "Ga 0.09 1.90 4.05"]}, "notes_on_the_results": {"doubts": ["In r²SCAN a form with the displaced host atom further from the guest, or the host further rearranged, lies up to 0.1 eV below the lowest compact form. It isn't the zero here, so the barrier may be too low by that much, or the defect may break up before it travels."]}, "warnings_in_any_run_including_those_set_aside": {"cutoff_below_recommended": "The cutoff of 420 eV is below the recommended 500 eV.", "changed_orbitals": "An atom's p, d or f electrons moved to other orbitals or atoms between two SCF runs.", "changed_spin": "The magnetic moment of an atom or the cell changed by 0.1 Bohr magnetons between two SCF runs.", "barrier_in_doubt": "The path is highest at an end point, so it has no barrier, to the accuracy of force_tolerance.", "neb_end_point": "The first end point is at least 0.081 eV higher than another geometry on the same side of the energy maximum, so the barrier from this end point is underestimated.", "neb_electronic_states": "The barrier may be based on energies from two different electronic states.", "lost_moment": "An atom or the cell lost its initial magnetic moment."}, "run_times": ["a first look at one charge, with several r²SCAN relaxations side by side, in our DFT code (97 atoms): 373 s on 16 vCPUs (AMD EPYC).", "a stretch of the search, which is many r²SCAN relaxations and elastic bands, in our DFT code, 9 runs (97 to 301 atoms): 1,346 to 7,573 s each on 16 vCPUs (AMD EPYC).", "r²SCAN single point, in our DFT code, 2 runs (97 atoms): 20 to 23 s each on 16 vCPUs (AMD EPYC).", "r²SCAN single point, at the higher cutoff and on the finer mesh, in our DFT code, 5 runs (301 atoms): 432 to 550 s each on 16 vCPUs (AMD EPYC).", "relaxations in r²SCAN and then in HSE06, in our DFT code, 2 runs (97 atoms): 111 to 112 s each on 16 vCPUs (AMD EPYC).", "elastic bands in r²SCAN and then in HSE06, with their ends' relaxations, in our DFT code, 3 runs (97 atoms): 546 to 671 s each on 16 vCPUs (AMD EPYC).", "HSE06 single point, in our DFT code (97 atoms): 92 s on 16 vCPUs (AMD EPYC).", "r²SCAN single points that test a closed shell against spin-polarised states, in our DFT code (301 atoms): 958 s on 16 vCPUs (AMD EPYC).", "r²SCAN and HSE06 single points that test a closed shell against spin-polarised states, in our DFT code, 2 runs (97 atoms): 430 to 499 s each on 16 vCPUs (AMD EPYC)."]}